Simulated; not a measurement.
{"formula": "YP5", "space_group": "P2_1/m", "property": "point defect", "of": {"defect": "interstitial H"}, "method": {"name": "HSE06 supercell at one k-point, with the atoms held where r²SCAN left them after a search in PBEsol, and corrected for its size", "program": "VASP 6.6.1, with our DFT code for the band gap and the permittivities, and pydefect 0.10.1 for the correction", "known_error": "Hydrogen's levels were 0.09 eV from measured ones on average in eight semiconductors."}, "notes": ["Charges from +1 to −1 were calculated, in a supercell of 48 atoms whose images lie 10.2 Å apart. There, at one mean-value k-point, away from Γ, VASP relaxed 13 defect structures with PBEsol, and then, with r²SCAN, the best at each charge that the defect held. A relaxation stops, often at its first step in the second functional, once it is predicted to gain under 4 meV more in the first or 8 meV in the second, and that gain is counted. One that runs out of steps may have up to 50 meV left. The size correction (after Kumagai and Oba) uses a static permittivity of 12.4 to 14.7 by axis.", "Only its likeliest places were calculated, so a lower one may have been missed. Only the nearest neighbours are listed, so longer bonds may be left out.", "A shallow level's depth isn't the hybrid's own, since the model takes its mass and permittivity from the study in r²SCAN."], "caution": "Some of these results are doubtful; see the notes after them.", "values": {"host_band_gap_eV": 0.71, "stable_charges": [1, 0], "transition_levels": [{"charges": "+1/0", "above_valence_band_eV": 0.67, "below_conduction_band_eV": 0.04, "kind": "shallow donor"}]}, "structure": {"cell": {"a": 4.97, "b": 9.419, "c": 5.367, "beta": 102.24}, "sites": [["Y", "2e", 0.003, 0.25, 0.3475], ["P", "2e", 0.2809, 0.25, 0.8936], ["P", "4f", 0.2881, 0.5287, 0.4035], ["P", "4f", 0.3847, 0.5919, 0.0456]], "relaxed_in": "r²SCAN", "starting_structure": "a calculated one from the Materials Project"}, "ground_state": {"method": "r²SCAN", "program": "our DFT code", "energy_above_hull_meV_per_atom": 0, "magnetic_order": "none"}, "notes_on_the_results": {"notes": ["VASP then ran HSE06 on three of the defect's structures and on the perfect cell, with the atoms held. Those are the states that were stable in r²SCAN or might become so, and the hybrid hasn't tested any other charge. The valence-band top is the perfect cell's highest level, moved by r²SCAN's step from its k-point to the true top, and the gap of 0.7 eV is HSE06's by our DFT code.", "As the Fermi level rises through the gap, the defect's charge goes from +1 to 0. (+1/0) is shallow: no deeper state of its electron was found, and a hydrogen-like model with a calculated band mass of 0.49 free-electron masses binds it by roughly 0.038 eV. No negative state was found to be stable in the gap (though the crossing (+1/−1) lies only 0.19 eV inside the conduction band).", "Counting from the valence-band top, the study from r²SCAN's energies, in the same gap, has (+1/0) shallow, about 0.038 eV from the conduction-band bottom by a hydrogen-like model.", "At a charge of +1, it has 1 P at 1.42 Å.", "In HSE06 some of the charge is in a band at a charge of 0, so that state is left out.", "These further numbers aren't settled. A state at a charge of 0 isn't counted, since some of the charge is in a band. If it is counted, then by HSE06's own states, at +1, 0 and −1, (+1/0) lies 0.37 eV inside the conduction band. The energy of so spread an electron depends on the cell. At its one k-point, the perfect crystal's lowest empty level lies 0.70 eV above the conduction-band bottom, and the electron gains up to 0.13 eV by exchange with itself.", "The remaining notes are on the crystal's structure and ground state.", "In r²SCAN, a gap as narrow as this crystal's is often half the real one, or less."]}, "run_times": {"this_property": ["Our DFT code, r²SCAN single point (12 atoms, 40 k-points): 6 s on 4 vCPUs (AMD EPYC).", "Our DFT code, HSE06 single point with band energies (12 atoms, 72 k-points, bands at 2 k-points): 1.7 min on 16 vCPUs (AMD EPYC).", "Our DFT code, r²SCAN single point with band energies (12 atoms, 90 k-points, bands at 4 k-points): 12 s on 4 vCPUs (AMD EPYC).", "Our DFT code, r²SCAN DFPT Γ-point phonons, permittivity and Born charges with their ground state (12 atoms, 108 k-points, further k-points of its own for the field's response): 1.8 min on 16 vCPUs (AMD EPYC).", "pydefect, finite-size charge corrections, 15 runs: 2 to 3 s each on 4 vCPUs, summing to 31 s.", "Its runs, timed or not, include those on the perfect crystal, and the semilocal search for the defect's structures."]}}